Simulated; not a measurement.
{"formula": "AgCoO2", "space_group": "P6_3/mmc", "property": "point defect", "of": {"defect": "Sr on Ag's site"}, "method": {"name": "DD-RSH-CAM supercell at one k-point, with the atoms held where r²SCAN left them after a search in PBEsol, and corrected for its size", "program": "VASP 6.6.1, with our DFT code for the band gap and the permittivities, and pydefect 0.10.1 for the correction", "known_error": "Seventeen donors' levels were 0.19 eV from measured ones on average, but the six deeper than 0.1 eV were 0.4 off and the worst 1.7."}, "notes": ["Charges from +1 to −1 were calculated, in a supercell of 96 atoms whose images lie 9.9 Å apart. There, at one mean-value k-point, away from Γ, VASP relaxed seven defect structures with PBEsol, and then, with r²SCAN, the best at each charge that the defect held. A relaxation stops, often at its first step in the second functional, once it is predicted to gain under 4 meV more in the first or 8 meV in the second, and that gain is counted. One that runs out of steps may have up to 50 meV left. The size correction (after Kumagai and Oba) uses a static permittivity of 11.3 to 13.0 by axis.", "The host's Co may turn high-spin beside a defect, which wasn't sought, so lower states may have been missed.", "The remaining notes are on the crystal's structure and ground state.", "r²SCAN puts Cu's and Ag's filled d levels too high, so such a compound's gap is typically 0.8 to 1.5 eV too narrow, and can close."], "caution": "Some of these results are doubtful; see the notes after them.", "values": {"stable_charges": null, "transition_levels": null}, "structure": {"cell": {"a": 2.859, "c": 12.282}, "sites": [["Ag", "2c", "1/3", "2/3", 0.25], ["Co", "2a", 0, 0, 0], ["O", "4f", "1/3", "2/3", 0.0778]], "relaxed_in": "r²SCAN", "starting_structure": "a calculated one from the Materials Project"}, "ground_state": {"method": "r²SCAN", "program": "our DFT code", "energy_above_hull_meV_per_atom": 0, "magnetic_order": "none"}, "notes_on_the_results": {"notes": ["VASP then ran DD-RSH-CAM on two of the defect's structures and on the perfect cell, with the atoms held. Those are the states that were stable in r²SCAN or might become so, and the hybrid hasn't tested any other charge. The valence-band top is the perfect cell's highest level, moved by r²SCAN's step from its k-point to the true top, and the gap of 3.4 eV is DD-RSH-CAM's by our DFT code. DD-RSH-CAM's share of exact exchange falls from 100% at short range to 10% at long range, which is the inverse of the crystal's electronic permittivity, and is half way between at 0.3 Å. Where a band edge is made of d levels whose shell isn't full, DD-RSH-CAM's gap can be far too wide: by 1 to 3 eV in the monoxides from MnO to NiO (Liu et al., 2020, J. Phys.: Condens. Matter 32, 015502). In our tests it is 0.7 eV too wide in TiO₂, whose shell is empty, and in LiCoO₂, whose cobalt has no moment, it is 6.5 eV where HSE06 gives 4.2.", "Its levels in DD-RSH-CAM aren't settled, since not every run finished soundly.", "Counting from the valence-band top, the study from r²SCAN's energies, in HSE06's gap of 2.8 eV, has (+1/0) shallow, about 0.055 eV from the conduction-band bottom by a hydrogen-like model. Not all of that study's levels are settled.", "These further numbers aren't settled. DD-RSH-CAM has only a state at a charge of +1, and so no level."]}, "run_times": {"this_property": ["Our DFT code, r²SCAN DFPT permittivity and Born charges with their ground state (8 atoms, 363 k-points, further k-points of its own for the field's response): 32 s on 4 vCPUs (Intel Xeon 6975P-C).", "Our DFT code, RPA@r²SCAN dielectric matrix at one q-point with its ground state (8 atoms, 9 k-points, 781 empty bands, 150 eV screening cutoff): 15 s on 4 vCPUs (Intel Xeon).", "Our DFT code, DD-RSH-CAM single point (8 atoms, 300 k-points): 43 s on 16 vCPUs (Intel Xeon).", "Our DFT code, DD-RSH-CAM's screened stand-in single point with band energies (8 atoms, 300 k-points, bands at 4 k-points): 2.0 min on 16 vCPUs (Intel Xeon).", "Our DFT code, r²SCAN single point (8 atoms, 128 k-points): 3 s on 4 vCPUs (AMD EPYC 9R45).", "Our DFT code, HSE06 single point with band energies (8 atoms, 300 k-points, bands at 4 k-points): 50 s on 16 vCPUs (Intel Xeon).", "Our DFT code, r²SCAN single point with band energies (8 atoms, 300 k-points, bands at 4 k-points): 6 s on 4 vCPUs (Intel Xeon).", "Our DFT code, r²SCAN DFPT Γ-point phonons, permittivity and Born charges with their ground state (8 atoms, 363 k-points, further k-points of its own for the field's response): 21 s on 16 vCPUs (AMD EPYC).", "pydefect, finite-size charge corrections, 7 runs: 2 to 3 s each on 4 vCPUs, summing to 15 s.", "Its runs, timed or not, include those on the perfect crystal, and the semilocal search for the defect's structures."]}}